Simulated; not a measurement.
{"formula": "ErPO4", "space_group": "I4_1/amd", "property": "point defect", "of": {"defect": "interstitial Li"}, "method": {"name": "HSE06 supercell at one k-point, with the atoms held where r²SCAN left them after a search in PBEsol, and corrected for its size", "program": "VASP 6.6.1, with our DFT code for the band gap and the permittivities, and pydefect 0.10.1 for the correction"}, "notes": ["Charges from +1 to −3 were calculated, in a supercell of 72 atoms whose images lie 9.7 Å apart. There, at one mean-value k-point, away from Γ, VASP relaxed twelve defect structures with PBEsol, and then, with r²SCAN, the best at each charge that the defect held. A relaxation stops, often at its first step in the second functional, once it is predicted to gain under 4 meV more in the first or 8 meV in the second, and that gain is counted. One that runs out of steps may have up to 50 meV left. The size correction (after Kumagai and Oba) uses a static permittivity of 8.0 to 9.2 by axis.", "Only its likeliest places were calculated, so a lower one may have been missed. Only the nearest neighbours are listed, so longer bonds may be left out.", "The remaining notes are on the crystal's structure and ground state.", "Er is calculated as trivalent, with its 4f electrons held in the core, so their moment and levels are left out. Its PAW file is pslibrary's, regenerated with an added f projector that was set by agreement with VASP.", "The gap in r²SCAN is usually too narrow, but the 4f levels that are left out, above all Pr's and Tb's, can really lie inside a wide gap, and make the real one narrower still."], "caution": "Some of these results are doubtful; see the notes after them.", "structure": {"origin_choice": 2, "cell": {"a": 6.835, "c": 5.971}, "sites": [["Er", "4a", 0, 0.75, 0.125], ["P", "4b", 0, 0.25, 0.375], ["O", "16h", 0, 0.0741, 0.2138]], "relaxed_in": "r²SCAN", "starting_structure": "a measured one from the Crystallography Open Database"}, "values": {"host_band_gap_eV": 8.09, "stable_charges": [1], "further_charges_may_be_stable": true, "transition_levels": []}, "ground_state": {"method": "r²SCAN", "program": "our DFT code", "energy_above_hull_meV_per_atom": 0, "magnetic_order_without_4f_moments": "none"}, "notes_on_the_results": {"notes": ["VASP then ran HSE06 on five of the defect's structures and on the perfect cell, with the atoms held. Those are the states that were stable in r²SCAN or might become so, and the hybrid hasn't tested any other charge. The valence-band top is the perfect cell's highest level, moved by r²SCAN's step from its k-point to the true top, and the gap of 8.1 eV is HSE06's by our DFT code. The 4f electrons of Er are held in the core, so any band edge, level or trapping that they would bring is left out.", "The study in r²SCAN has these doubts. A charge more negative than 0 would be unusual for this defect, and isn't counted. Whether a charge more negative than +1 is stable isn't known, since that turns on an energy that this method can't give. The hybrid ran only on its structures, so a level beside a charge of −1 isn't settled here either.", "As the Fermi level rises through the gap, the defect's charge seems to go from +1 to −1, then −2, then −3. (+1/−1) isn't settled, and came out 6.24 eV above the valence-band top and 1.85 eV below the conduction-band bottom. It takes more than one electron at once (negative U), and there the charge 0 lies 0.75 eV higher. (−1/−2) isn't settled, and came out 6.96 eV above the valence-band top and 1.13 eV below the conduction-band bottom. (−2/−3) isn't settled, and came out 7.27 eV above the valence-band top and 0.82 eV below the conduction-band bottom.", "Counting from the valence-band top, the study from r²SCAN's energies, in the same gap, has (+1/−1) at 6.17 eV; (−1/−2) at 6.83 eV; (−2/−3) at 7.23 eV. Not all of that study's levels are settled.", "At a charge of +1, it has 5 O at 1.86 to 2.26 Å. At a charge of −1, it has 4 O at 1.74 to 1.93 Å, and 2 O atoms have moved 0.7 to 0.8 Å off their sites. At a charge of −2, with one unpaired electron and 51% of the atoms' spin on one P, it has 4 O at 1.78 to 2.07 Å, and one P atom has moved 0.9 Å away from it. At a charge of −3, it has 6 O at 1.88 to 2.18 Å, and 4 O atoms have moved 0.7 to 0.8 Å off their sites.", "At a charge of −1 or −2 or −3 the defect has more electrons than its kind usually holds. The extra electrons may be trapped on the host's atoms beside it, and no run shows whether they would be lower if trapped far away.", "HSE06 often makes so wide a gap too narrow, by a few tenths of an eV or, in the widest, by over 2 eV, so levels may lie further from one edge or both than is given, and one just inside the true gap may be missed.", "The remaining notes are on the crystal's structure and ground state.", "Learned potentials relaxed some other structures of this formula and put them higher, and DFT didn't calculate them, so one may still be lower."], "on_the_method": {"known_error": "This sort of defect wasn't checked systematically, but donors' levels deeper than 0.1 eV were 0.3 eV from measured ones on average, and anion vacancies' 0.5 eV."}}, "run_times": {"this_property": ["Our DFT code, r²SCAN single point (12 atoms, 4×4×4 k-mesh): 5 s on 4 vCPUs (Intel Xeon 6975P-C).", "Our DFT code, HSE06 single point with band energies (12 atoms, 32 k-points, bands at 1 k-point): 18 s on 16 vCPUs (AMD EPYC).", "Our DFT code, r²SCAN single point with band energies (12 atoms, 5×5×5 k-mesh, bands at 4 k-points): 6 s on 4 vCPUs (AMD EPYC).", "Our DFT code, r²SCAN DFPT Γ-point phonons, permittivity and Born charges with their ground state (12 atoms, 4×4×4 k-mesh): 47 s on 16 vCPUs (AMD EPYC).", "pydefect, finite-size charge corrections, 17 runs: 2 to 3 s each on 4 vCPUs, summing to 37 s.", "Its runs, timed or not, include those on the perfect crystal, and the semilocal search for the defect's structures."]}}